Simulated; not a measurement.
{"formula": "Bi2InO4F", "space_group": "C2/m", "property": "elastic stiffness", "method": {"name": "r²SCAN, from the stresses under strains of about 1% with the atoms relaxed, at 0 K", "program": "dft", "known_error": "In our tests of r²SCAN on semiconductors and insulators without moments, the bulk modulus was typically 6% from the measured one (167 crystals), and the shear modulus 4%, mostly too high (57)."}, "notes": ["The constants are the independent ones, in Voigt's notation, with x along a and y in the plane of a and b.", "The values leave out spin–orbit coupling.", "The remaining notes are on the crystal's structure and ground state.", "With spin–orbit coupling a gap in r²SCAN is usually too narrow, so it needn't be nearer the real one than the gap without."], "values": {"bulk_modulus_GPa": null, "shear_modulus_GPa": null, "young_modulus_GPa": null, "poisson_ratio": null, "elastically_stable": false, "elastic_constants_GPa": {"C11": 142, "C12": 61.9, "C13": 67.8, "C22": 231, "C23": 75.5, "C33": 178, "C44": 42.7, "C55": 69.2, "C66": 17.0, "C15": 23.7, "C25": 28.9, "C35": 26.7, "C46": 32.8}, "density_g_per_cm3": 9.08}, "structure": {"cell": {"a": 10.642, "b": 3.423, "c": 6.812, "beta": 114.89}, "sites": [["Bi", "4i", 0.1958, 0, 0.7023], ["In", "2a", 0, 0, 0], ["O", "4i", 0.1746, 0, 0.3223], ["O", "4i", 0.377, 0, 0.034], ["F", "2d", 0, 0.5, 0.5]], "relaxed_in": "r²SCAN", "starting_structure": "a calculated one, made by putting other elements into a structure from the Materials Project or the Crystallography Open Database and relaxing it with the learned potential PET-OMat"}, "ground_state": {"method": "r²SCAN", "program": "dft", "energy_above_hull_meV_per_atom": 51, "magnetic_order": "none"}, "notes_on_the_results": {"notes": ["The crystal is mechanically unstable, and has no moduli: a strain in the proportions ε₄ = −0.7, ε₆ = 1 lowers its energy.", "The remaining notes are on the crystal's structure and ground state.", "Without spin–orbit coupling, a wide gap in r²SCAN of an oxide of Bi is typically within about 10% of the measured edge of absorption."]}, "run_times": {"this_property": ["r²SCAN relaxation in a fixed cell for the elastic constants, 3 runs (8 atoms, 200 k-points, 5 steps): 8 to 13 s each on 16 vCPUs, summing to 29 s.", "r²SCAN relaxation in a fixed cell for the elastic constants, 6 runs (8 atoms, 200 k-points): from 15 s (1 step) to 35 s (5 steps) on 4 vCPUs, summing to 2.2 min.", "Together these used 16 vCPU-minutes."]}}